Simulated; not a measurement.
{"formula": "C10H10O6", "space_group": "P-1", "property": "electronic permittivity and Born charges", "method": {"name": "HSE06 perturbation theory, with the ions held, on the structure from r²SCAN+rVV10", "program": "dft", "known_error": "In our tests of HSE06 on 19 crystals without moments, the electronic permittivity was typically 2% from the measured one, and at worst 35% too low, but no tested crystal was molecular or hydrogen-bonded."}, "notes": ["The indices and the reflectance, at normal incidence, hold well below the gap and above the vibrations, and the polarisability is by Clausius and Mossotti's relation. A single permittivity is a mean over directions, and the single index and the reflectance follow from the mean electronic permittivity. The principal indices are listed lowest first, and the birefringence is their spread.", "Tensors have x along a and y in the plane of a and b, and a Born tensor is that of the atom at its site's listed position, with a row for each direction of the field. An element's sites are numbered in the structure's order.", "The structure's stability wasn't tested in HSE06.", "The remaining notes are on the crystal's structure and ground state.", "In a crystal of molecules, the gap in r²SCAN+rVV10 was typically 35 to 45% narrower than by G₀W₀ in our tests."], "structure": {"cell": {"a": 6.318, "b": 6.768, "c": 6.662, "alpha": 103.05, "beta": 115.58, "gamma": 107.34}, "sites": [["C", "2i", 0.0269, 0.2081, 0.1295], ["C", "2i", 0.0692, 0.2988, 0.6593], ["C", "2i", 0.1485, 0.5377, 0.8145], ["C", "2i", 0.2169, 0.9558, 0.0752], ["C", "2i", 0.2429, 0.1628, 0.2045], ["H", "2i", 0.2176, 0.0919, 0.6262], ["H", "2i", 0.2329, 0.5557, 1.0039], ["H", "2i", 0.304, 0.6539, 0.8054], ["H", "2i", 0.3882, 0.9259, 0.139], ["H", "2i", 0.4318, 0.2889, 0.3655], ["O", "2i", 0.0718, 0.4183, 0.2665], ["O", "2i", 0.158, 0.8396, 0.5015], ["O", "2i", 0.2728, 0.2574, 0.7211]], "relaxed_in": "r²SCAN+rVV10", "starting_structure": "a measured one from the Crystallography Open Database"}, "values": {"electronic_permittivity": 2.67, "refractive_index": 1.63, "principal_refractive_indices": [1.458, 1.638, 1.789], "birefringence": 0.332, "reflectance_below_the_gap": 0.058, "electronic_polarisability_Å3_per_formula_unit": 19.1, "electronic_permittivity_tensor": [[2.74, -0.37, 0.04], [-0.37, 2.72, 0.38], [0.04, 0.38, 2.55]], "born_charges_e": [{"site": "C1", "mean": 0.71, "tensor": [[0.44, -0.81, -0.65], [-0.62, 1.19, 0.83], [-0.48, 0.66, 0.49]]}, {"site": "C2", "mean": 1.6, "tensor": [[1.81, -0.41, 0.37], [-0.38, 1.48, 0.59], [0.46, 0.52, 1.52]]}, {"site": "C3", "mean": 0.43, "tensor": [[1.01, -0.23, 0.29], [-0.65, 0.31, -0.54], [-0.15, -0.15, -0.02]]}, {"site": "C4", "mean": -0.15, "tensor": [[-0.08, 0.1, 0.26], [-0.14, -0.24, -0.15], [-0.04, 0.05, -0.13]]}, {"site": "C5", "mean": -0.14, "tensor": [[-0.16, -0.08, 0.01], [0.14, -0.22, 0.13], [0.25, -0.07, -0.04]]}, {"site": "H1", "mean": 0.83, "tensor": [[0.47, -0.37, -0.25], [-0.36, 1.33, 0.51], [-0.24, 0.47, 0.7]]}, {"site": "H2", "mean": 0.07, "tensor": [[0.06, 0.06, -0.05], [0.13, 0.09, 0.1], [0.12, 0, 0.05]]}, {"site": "H3", "mean": 0.07, "tensor": [[0.02, -0.04, 0], [0.14, 0.02, 0.07], [0.09, -0.03, 0.16]]}, {"site": "H4", "mean": 0.14, "tensor": [[0.09, 0.09, -0.01], [0.08, 0.14, 0.01], [0.02, 0.01, 0.19]]}, {"site": "H5", "mean": 0.15, "tensor": [[0.18, 0.03, -0.02], [0.02, 0.14, -0.06], [0, -0.04, 0.12]]}, {"site": "O1", "mean": -1.24, "tensor": [[-1.32, 0.93, 0.38], [0.91, -1.56, -0.56], [0.36, -0.53, -0.84]]}, {"site": "O2", "mean": -1.25, "tensor": [[-1.0, 0.04, -0.32], [0.08, -1.36, -0.59], [-0.25, -0.63, -1.38]]}, {"site": "O3", "mean": -1.21, "tensor": [[-1.5, 0.7, -0.01], [0.64, -1.31, -0.33], [-0.15, -0.26, -0.82]]}]}, "ground_state": {"method": "r²SCAN+rVV10", "program": "dft", "energy_above_hull_meV_per_atom": 212, "magnetic_order": "none"}, "notes_on_the_results": {"notes": ["The remaining notes are on the crystal's structure and ground state.", "Its volume ends 8% smaller than in the measured structure from which it began. The calculation leaves out thermal and zero-point expansion."]}, "run_times": {"this_property": ["HSE06 single point (26 atoms, 3×3×3 k-mesh): 9 s on 16 vCPUs (Intel Xeon).", "HSE06 DFPT permittivity and Born charges with their ground state (26 atoms, 3×3×3 k-mesh, further k-points of its own for the field's response): 43 s on 16 vCPUs (Intel Xeon).", "Together these used 14 vCPU-minutes."]}}